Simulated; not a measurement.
{"formula": "Ba2PdF6", "space_group": "Cmce", "property": "lattice thermal conductivity", "of": {"temperature_K": 600}, "method": {"name": "the phonons' Boltzmann equation with three-phonon, four-phonon and isotope scattering, and wave-like tunnelling between branches, on forces from r²SCAN", "program": "The DFT code, phono3py 4.13 and FourPhonon 1.3, with our own scripts for the force constants", "known_error": "In our tests near 300 K, some in PBEsol, crystals that were too anharmonic for this method or had imaginary modes came out at 0.3 to 4 times the measured value."}, "notes": ["An element's sites are numbered in the order in which the structure lists them.", "Wavevectors q are in the reciprocal axes of the conventional cell.", "The remaining notes are on the crystal's structure and ground state.", "In our tests on compounds of Rh, Ir, Pd, Pt or Au with oxygen or a halogen, the gap in r²SCAN was typically 30 to 50% narrower than HSE06's, which may itself be too wide."], "caution": "Some of these results are doubtful; see the notes after them.", "values": {"conductivity_W_per_m_K": null}, "structure": {"cell": {"a": 17.09, "b": 6.199, "c": 6.193}, "sites": [["Ba", "8d", 0.3396, 0, 0], ["Pd", "4a", 0, 0, 0], ["F", "8e", 0.25, 0.244, 0.25], ["F", "16g", 0.0825, 0.1581, 0.8416]], "relaxed_in": "r²SCAN", "starting_structure": "a measured one from the Crystallography Open Database"}, "ground_state": {"method": "r²SCAN", "program": "dft", "energy_above_hull_meV_per_atom": 0, "magnetic_order": "none"}, "notes_on_the_results": {"notes": ["The conductivity isn't settled, since in displacements as large as thermal motion's at 600 K the cubic forces are 32.0% of the harmonic ones, and we trust force constants of the lattice at rest only up to 30%. The fitted force constants give no imaginary phonon.", "Its phonons' widths are on average 21.4% of their frequencies, counting none as over 100%, where we trust this perturbation theory only up to 8%. Without four-phonon scattering, whose calculated rates are unsure once they are so high, the mean width would be 7.2%. The solution itself came to 0.67 W/(m K), as a mean over directions. That and the figures below may be far off, and count as no values. In our tests, crystals that were too anharmonic mostly came out at 0.4 to 0.9 times their measured conductivities, but CuI at 4 times. The force constants were fitted to the forces in 78 randomly displaced supercells, with Born charges found by perturbation theory with r²SCAN.", "By direction, the solution came to 0.71 W/(m K) along a, 0.63 along b and 0.66 along c.", "The heat capacity is 2.21 MJ/(m³ K). In displacements as large as classical thermal motion's, the cubic forces are 32% of the harmonic ones. The strongest bonds set that figure, which says little of a loosely held atom. Over all the modes, most of which carry little heat, the phonons' widths are on average 21.4% of their frequencies, and would be 7.2% without four-phonon scattering. Four-phonon collisions make 36% of the scattering of those that carry the heat.", "Half of the heat is carried by phonons below 75 cm⁻¹, and nine tenths below 222, in a spectrum that reaches 561 and whose widest gap runs from 334 to 434. Half is carried by free paths of over 0.78 nm, in modes that hold 3.7% of the heat capacity. Half is carried by phonons that are faster than 1.6 km/s, and half by those that live longer than 0.58 ps. These medians follow whichever modes still carry the heat, so more scattering can raise them.", "By frequency, in steps of 50 cm⁻¹ from zero, the shares of the heat are 36, 29, 16, 4, 8 and 3%, with 4% above 300. By branch, counted from the lowest at each wavevector, the first 6 carry 10, 17, 8, 1, 2 and 3%, and the other 48 together 58%.", "These are the 8 modes with the largest shares of the heat on this mesh of 486 wavevectors, each with its number of equivalent wavevectors, its frequency, speed and lifetime, and their joint share: branch 1 at q = (1/3, 1/9, 1/9), ×8, 17 cm⁻¹, 1.6 km/s, 11 ps, 3.6%; branch 3 at q = (0, 0, 1/9), ×2, 23 cm⁻¹, 3.8 km/s, 5.5 ps, 3.1%; branch 3 at q = (1/3, 0, 0), ×2, 28 cm⁻¹, 4.2 km/s, 3.6 ps, 2.8%; branch 2 at q = (0, 0, 1/9), ×2, 13 cm⁻¹, 2.2 km/s, 14 ps, 2.6%; branch 2 at q = (0, 1/9, 0), ×2, 13 cm⁻¹, 2.2 km/s, 11 ps, 2.0%; branch 2 at q = (1/3, 0, 0), ×2, 12 cm⁻¹, 1.8 km/s, 14 ps, 1.9%; branch 1 at q = (1/3, 1/9, 0), ×4, 16 cm⁻¹, 1.9 km/s, 6.7 ps, 1.6%; branch 1 at q = (1/3, 0, 0), ×2, 11 cm⁻¹, 1.6 km/s, 13 ps, 1.4%. The modes nearest Γ also stand for the longer waves that the mesh misses, so their shares, and those of the lowest frequencies, depend on the mesh. The four-phonon rates are sampled at random, so the lifetime and share of a mode that is scattered mostly that way can be far off.", "It would be 60% higher without four-phonon scattering, the same with one isotope of each element, and the same by relaxation times, which treat every collision as resisting the flow. Tunnelling between modes gives 65% of it, or 0.43 W/(m K), which is left out of the shares of the heat above. Our own correction for the longest sound waves, which phono3py's mesh samples poorly, gives 3% of the conductivity. In grains of 100 nm, whose walls scatter every phonon, it is 0.65 W/(m K), or 97% as much. Of the heat in those grains, tunnelling aside, half is carried below 79 cm⁻¹ and nine tenths below 226, and the lowest three branches carry 33%. With the bulk crystal's tunnelling, the conductivity within such a grain is 0.69 W/(m K) along a, 0.62 along b and 0.64 along c. Tunnelling isn't calculated again for the mean values without four-phonon scattering, with one isotope of each element and in grains, but is held at 0.43 W/(m K).", "By the fitted force constants, the lowest optical mode at Γ is 44 cm⁻¹, with 94% of its kinetic energy on F (94% on F2); and the lowest mode of the waves that double the cell, at the zone-boundary point q = (1, 0, 0), is 24 cm⁻¹, with 66% of its kinetic energy on Ba and 34% on F (25% on F2). Under 40 cm⁻¹ the fit can be off by tens of cm⁻¹, and can hide a weak instability.", "At 600 K its phonons are strongly damped. Heat then also shifts their frequencies, which is left out, and can change the value by a third or more.", "A separate calculation of its harmonic spectrum, by frozen waves, found no imaginary mode at its own wavevectors."]}, "run_times": {"this_property": ["Drawing of randomly displaced supercells: 2 s on 4 vCPUs (Intel Xeon).", "r²SCAN single point, 60 runs: from 9 s (90 atoms, 2 k-points) to 79 s (90 atoms, 4 k-points) on 16 vCPUs (AMD EPYC), summing to 16 min.", "r²SCAN single point, 22 runs: from 22 s to 30 s (both of those: 54 atoms, 4 k-points) on 4 vCPUs (AMD EPYC), summing to 9.6 min.", "r²SCAN DFPT permittivity and Born charges with their ground state (18 atoms, 75 k-points, further k-points of its own for the field's response): 19 s on 16 vCPUs (AMD EPYC).", "phono3py and FourPhonon, phonon Boltzmann transport with three-phonon scattering and randomly sampled four-phonon processes, after a fit of force constants to given forces (18 atoms, 486 three-phonon q-points): 5.6 min on 16 vCPUs (Intel Xeon).", "Together these used 6.4 vCPU-hours."]}}